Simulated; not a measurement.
{"formula": "HfCoIr", "space_group": "Imma", "property": "magnetocrystalline anisotropy and orbital moments", "method": {"name": "r²SCAN with spin–orbit coupling, in the projected form, by second variation, summed by tetrahedra, without the spins' canting", "program": "dft", "known_error": "On 20 ferromagnetic metals in our tests, given their measured structures and orders, it had the measured easy direction for 16 and the anisotropy constant within a factor of two for 10, but another order can reverse its sign. r²SCAN has no unique form for spins that can tilt. On 60 random magnets with small cells, in the DFT code but with smearing, older PAW data and coarser k-meshes, the spin–orbit part in its multicollinear form, which we trust less, differed from the projected form's by a median of 21%, and had the other sign for 6."}, "notes": ["The anisotropy field is 2K/M, the magnetic hardness is √(K/μ₀M²), and the bound on the energy product is for a coercivity as large as that field.", "With so heavy an element, second variation can be a third off a self-consistent result.", "The anisotropy is for 0 K, and includes the dipolar energy. We haven't tested the orbital moments against measurements.", "The remaining notes are on the crystal's structure and ground state.", "r²SCAN puts the magnetic metals Cr, Fe and Co too low in energy beside many of their compounds, so one that has been made can seem unstable, most of all where that element is among its competing phases.", "r²SCAN can give a metal moments that are too large, or that the real one lacks, and can choose the wrong order."], "structure": {"cell": {"a": 4.863, "b": 5.328, "c": 7.065}, "sites": [["Hf", "4e", 0, 0.25, 0.6181], ["Co", "4c", 0.25, 0.25, 0.25], ["Ir", "4a", 0, 0, 0]], "relaxed_in": "r²SCAN", "starting_structure": "a calculated one from the Alexandria database"}, "values": {"anisotropy_constant_MJ_per_m3": 2.19, "anisotropy_energy_meV_per_magnetic_atom": 0.62, "easy_axis": "b", "hard_axis": "a", "direction_is_clear_of_the_k_point_error": true, "anisotropy_field_T": 12, "magnetic_hardness_parameter": 3.59, "bound_on_the_energy_product_kJ_per_m3": 42, "spin_magnetisation_T": 0.46, "orbital_moments_μB": {"spins along b": {"Hf": -0.026, "Co": 0.113, "Ir": 0.045}, "spins along c": {"Hf": -0.011, "Co": 0.115, "Ir": 0.032}}}, "ground_state": {"method": "r²SCAN", "program": "dft", "energy_above_hull_meV_per_atom": 89, "magnetic_order": "ferromagnetic"}, "notes_on_the_results": {"notes": ["Spin–orbit coupling is added to the collinear state by second variation. In r²SCAN the spin moments within atomic spheres are Hf −0.05, Co 1.72, Ir 0.22 μB.", "The easiest direction is b. Spins along c cost 0.62 meV per magnetic atom more, and along a, the hardest, 0.71. The barrier between the first two is K = 2.19 MJ/m³, to within about 0.09 from the k-points and how they are summed.", "In meV per magnetic atom, the energy along c less that along b is made of +0.64 from spin–orbit coupling in second variation with smearing, −0.01 from removing the smearing and +0.00 from the dipolar fields between the atoms (without a sample's shape). Half the change in each element's spin–orbit energy is Hf −0.82, Co −0.16, Ir +1.31. That splits what two elements cause together equally between them, and would add up to the first part if second order were exact. Here the shares add up to +0.33, which is far from it, so they are at best a rough guide to which element causes the anisotropy.", "Orbital moments are means over a site's atoms, projected on orthogonalised (Löwdin) atomic orbitals, in second variation, and positive where parallel to the atom's spin.", "The dipolar part is summed over the spin density of the run without spin–orbit coupling. It leaves out each atom's field on itself, taking an atom to be all the points that lie nearest to it.", "In its projected form, r²SCAN sees the spin density only along the direction that is being tested, so a tilt of the spins away from that direction has no exchange field. Symmetry lets the spins cant when they lie along some of these directions. The projected form leaves out the energy of that canting, which can exceed the whole anisotropy, and reverse its sign.", "The finest k-mesh has 11,664 points. The directions' energies are summed on it by tetrahedra, which have no smearing but converge more slowly with the k-mesh. The density, the spin and orbital moments and the elements' shares have a Gaussian smearing of 0.1 eV. The PAW data and the cutoff, of 627 eV, are the defaults of the DFT code."]}, "run_times": {"this_property": ["r²SCAN single point (6 atoms, 432 k-points, spin-polarised): 50 s on 4 vCPUs (Intel Xeon).", "NumPy and SciPy, dipolar sum over the spin density: 4 s on 4 vCPUs (Intel Xeon).", "r²SCAN single point with force-theorem magnetic anisotropy, continued from the converged state, 2 runs (6 atoms, 432 k-points, spin-polarised): 5.0 min (3,456-point k-mesh for the non-self-consistent bands) and 12 min (11,664-point k-mesh for the non-self-consistent bands) on 4 vCPUs (Intel Xeon).", "Together these used 73 vCPU-minutes."]}}